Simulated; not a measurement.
{"formula": "CaBiCoO5", "space_group": "P2_1/c", "property": "refractive index and optical absorption", "method": {"name": "r²SCAN+U by independent particles, moved to HSE06's gap, without excitons, local fields, phonons or spin–orbit coupling", "program": "dft", "known_error": "We have no test on magnets, and in our tests on 54 other crystals with direct gaps over 1.2 eV, it missed the refractive index measured below the gap by 3% on average."}, "notes": ["In a magnet one shift for all transitions is crude, and those within an ion's own shell, which colour many such crystals, are missing. If p, d or f levels of Bi form a band edge, spin–orbit coupling mixes them, which can brighten a weak or forbidden transition, though not one that parity forbids, and can shrink the spread between polarisations.", "The onsets share the error of HSE06's gap. In our tests on 44 magnetic insulators of 3d metals, HSE06 missed the measured gap, mostly an edge of absorption, by 0.7 eV on average, and was usually too wide.", "The remaining notes are on the crystal's structure and ground state.", "In our tests on oxides, the gap in r²SCAN with a U missed measured ones by 0.5 eV on average, and was about as often too wide as too narrow.", "r²SCAN+U can choose the wrong magnetic order, or give one to a crystal that really has none."], "values": {"refractive_index_at_long_wavelengths": 2.06, "electronic_permittivity": 4.26, "refractive_index_at_589_nm": 2.2, "refractive_index_at_589_nm_by_polarisation": {"nearly perpendicular to the bc plane": 2.05, "at 3° from c": 2.21, "along b": 2.32}, "birefringence_at_long_wavelengths": 0.203, "birefringence_at_589_nm": 0.268, "abbe_number": null, "onset_of_direct_absorption_at_1_per_μm_eV": 2.81, "onset_above_band_gap_eV": 0.28, "onset_of_direct_absorption_at_10_per_μm_eV": 3.01, "direct_absorption_at_589_nm_per_μm": 0, "efficiency_of_an_ideal_solar_cell_0.5_μm_thick_by_direct_absorption_percent": 7.5}, "structure": {"cell": {"a": 5.816, "b": 10.404, "c": 8.397, "beta": 106.98}, "sites": [["Ca", "4e", 0.0304, 0.0987, 0.1808], ["Bi", "4e", 0.4901, 0.1017, 0.8465], ["Co", "4e", 0.3847, 0.6176, 0.0561], ["O", "4e", 0.2197, 0.7219, 0.5252], ["O", "4e", 0.2412, 0.5249, 0.1897], ["O", "4e", 0.2826, 0.044, 0.0129], ["O", "4e", 0.3434, 0.556, 0.845], ["O", "4e", 0.3393, 0.2173, 0.3257]], "relaxed_in": "r²SCAN+U (U = 2.3 eV on Co)", "starting_structure": "a calculated one from the Materials Project"}, "ground_state": {"method": "r²SCAN+U", "program": "dft", "energy_above_hull_meV_per_atom": 113, "magnetic_order": "antiferromagnetic", "kind_of_order_is_decided_in_this_method": false}, "notes_on_the_results": {"notes": ["Every transition is moved up by 1.06 eV, which makes the least direct gap 2.59 eV, as in HSE06. The band gap in HSE06 is 2.53 eV, and without phonons nothing is absorbed between the two.", "The transition across r²SCAN+U's least direct gap, at Γ, is forbidden or nearly so: its Kane energy 2|p|²/m is under 0.01 eV. No transition at that point up to 3.0 eV higher has a mean Kane energy of 1 eV.", "Some polarisation reaches 1 per μm at 2.77 eV, and at 2.93 eV all of them do, a spread of 0.15 eV. The first polarisation lies at 16° from c and the last nearly perpendicular to the bc plane, 67° apart.", "Up to 10 eV, the mean ε₂, smoothed by 0.1 eV, has peaks of 3.9 at 4.3 eV, 2.6 at 6.8 eV and 2.7 at 7.8 eV.", "The mean index rises by 0.1503 from 656 to 486 nm, for an Abbe number of 8.0, which doesn't count, since the crystal absorbs at or near those wavelengths.", "Sunlight (AM1.5G) offers 5.8 mA/cm² above the band gap of 2.53 eV, of which a film 500 nm thick on a mirror, with no reflection at its front, absorbs 3.7 by direct transitions. With only the radiative loss of a perfect absorber with that gap, a film's efficiency would be 7.5%."]}, "run_times": {"this_property": ["HSE06 single point with band energies (32 atoms, 20 k-points, bands at 8 k-points, spin-polarised): 2.8 min on 16 vCPUs (AMD EPYC).", "r²SCAN+U single point with independent-particle optics (32 atoms, 90 k-points, 285 bands, k·p interpolation between the k-points, spin-polarised): 3.4 min on 16 vCPUs (AMD EPYC).", "r²SCAN+U single point with independent-particle optics (32 atoms, 90 k-points, 1 k-point for the optics, 87 empty bands, spin-polarised): 3.4 min on 16 vCPUs (AMD EPYC).", "Together these used 2.6 vCPU-hours."]}}